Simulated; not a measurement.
{"material": "Cu(001) on V-ended SrVO₃(001) (cubic perovskite structure)", "family": "metal films on metallic oxides", "design": {"metal": "Cu(001)", "substrate": "SrVO3(001):V"}, "interface": "Cu(001) on V-ended SrVO₃(001) (cubic perovskite structure)", "metal_structure": "fcc", "model": "A clean film on a clean face, at 0 K. It is strained to a common cell with at least six of its atoms to a layer, and never to a smaller one or a multiple of that, even where the two lattices match, so it usually meets the face at many different sites. The work of adhesion is the work to part them, or twice the metal's surface energy if that is less. The contact angle follows from it by the Young–Dupré equation.", "method": "r²SCAN+rVV10 with PAW at 450 eV, in the DFT code. The learned potential PET-MAD searched for the face's reconstruction and the film's placing, and DFT relaxed the lowest that it found, with the ceramic's lower half held and the film's outer layers rigid. There is no dipole correction. Each material's crystal and surface energy, and an insulator's band edges, were calculated once beforehand, and aren't among this design's timed runs.", "check_against_measurements": {"summary": "No measurement of wetting was found for these crystals, so the values are unchecked. On insulating oxides and halides, the same method's changes were 0.73 J/m² off, against 0.84 for predicting none.", "properties": {}}, "warnings": ["This face's ending names its highest atoms, or an ionic crystal's highest cation, which needn't make up its whole outer plane."], "caution": "Some of these results are doubtful; see the notes after them.", "work_of_adhesion_J_per_m2": 1.36, "work_to_part_J_per_m2": 1.36, "work_to_part_before_sides_relax_J_per_m2": 1.59, "work_to_part_by_PET_MAD_J_per_m2": 0.94, "given_back_as_sides_relax_J_per_m2": {"film": 0.1, "ceramic": 0.13}, "contact_angle_degrees": 109, "metal_surface_energy_J_per_m2": 2.02, "ceramic_surface_energy_mean_of_both_faces_J_per_m2": 1.51, "first_layer_above_highest_ceramic_atom_angstrom": 2.1, "first_layer_to_nearest_ceramic_atom": {"Cu–Sr": {"least_angstrom": 4.08, "mean_angstrom": 4.37, "film_atoms": 9, "film_atoms_near_the_least": 5, "near_means_within_angstrom": 0.35}, "Cu–O": {"least_angstrom": 2.03, "mean_angstrom": 2.47, "film_atoms": 9, "film_atoms_near_the_least": 4, "near_means_within_angstrom": 0.35}, "Cu–V": {"least_angstrom": 2.59, "mean_angstrom": 2.85, "film_atoms": 9, "film_atoms_near_the_least": 5, "near_means_within_angstrom": 0.35}}, "in_the_top_angstrom_of_a_cell_of_the_bare_face": "2 O and 1 V", "area_angstrom2": 58.3, "film_principal_strains": [0.0108, 0.0108], "angle_as_laid_between_film_shortest_in_plane_bond_and_face_shortest_repeat_degrees": 0.0, "k_mesh": [3, 3, 1], "crystals": ["SrVO₃ is indexed in Pm-3m, with a = 3.818 Å, as DFT relaxed it. It started from the Crystallography Open Database's entry 1512117, which PET-MAD relaxed first."], "structure_relaxed_by_PET_MAD": {"cell_angstrom": [[7.636, 0.0, 0.0], [0.0, 7.636, 0.0], [0.0, 0.0, 28.164]], "elements": ["Sr", "Sr", "Sr", "Sr", "O", "O", "O", "O", "V", "V", "V", "V", "O", "O", "O", "O", "O", "O", "O", "O", "Sr", "Sr", "Sr", "Sr", "O", "O", "O", "O", "V", "V", "V", "V", "O", "O", "O", "O", "O", "O", "O", "O", "Sr", "Sr", "Sr", "Sr", "O", "O", "O", "O", "V", "V", "V", "V", "O", "O", "O", "O", "O", "O", "O", "O", "Cu", "Cu", "Cu", "Cu", "Cu", "Cu", "Cu", "Cu", "Cu", "Cu", "Cu", "Cu", "Cu", "Cu", "Cu", "Cu", "Cu", "Cu", "Cu", "Cu", "Cu", "Cu", "Cu", "Cu", "Cu", "Cu", "Cu", "Cu", "Cu", "Cu", "Cu", "Cu", "Cu", "Cu", "Cu", "Cu"], "positions_angstrom": [[0.0, 0.0, 5.658], [0.0, 3.818, 5.658], [3.818, 0.0, 5.658], [3.818, 3.818, 5.658], [1.909, 1.909, 5.5], [1.909, 5.727, 5.5], [5.727, 1.909, 5.5], [5.727, 5.727, 5.5], [1.909, 1.909, 7.398], [1.909, 5.727, 7.398], [5.727, 1.909, 7.398], [5.727, 5.727, 7.398], [0.0, 1.909, 7.411], [0.0, 5.727, 7.411], [3.818, 1.909, 7.411], [3.818, 5.727, 7.411], [1.909, 0.0, 7.411], [1.909, 3.818, 7.411], [5.727, 0.0, 7.411], [5.727, 3.818, 7.411], [0.0, 0.0, 9.326], [0.0, 3.818, 9.326], [3.818, 0.0, 9.326], [3.818, 3.818, 9.326], [1.909, 1.909, 9.326], [1.909, 5.727, 9.326], [5.727, 1.909, 9.326], [5.727, 5.727, 9.326], [1.916, 1.9, 11.244], [1.916, 5.735, 11.244], [5.717, 1.901, 11.244], [5.718, 5.735, 11.245], [0.0, 1.906, 11.266], [0.0, 5.73, 11.265], [3.818, 1.907, 11.232], [3.818, 5.73, 11.234], [1.912, 0.001, 11.231], [1.912, 3.818, 11.266], [5.725, 0.001, 11.234], [5.724, 3.818, 11.265], [-0.002, 0.001, 13.192], [-0.004, 3.819, 13.157], [3.817, 0.001, 13.246], [3.816, 3.818, 13.191], [1.952, 1.864, 13.174], [1.95, 5.772, 13.174], [5.683, 1.868, 13.175], [5.687, 5.768, 13.176], [1.876, 1.942, 15.027], [1.868, 5.697, 15.028], [5.756, 1.943, 15.029], [5.748, 5.698, 15.031], [0.001, 1.938, 15.013], [0.003, 5.702, 15.017], [3.818, 1.948, 15.196], [3.821, 5.689, 15.195], [1.871, -0.0, 15.197], [1.883, 3.818, 15.012], [5.764, -0.001, 15.196], [5.753, 3.817, 15.018], [3.825, 5.134, 17.18], [3.822, 2.489, 17.183], [3.828, 7.627, 17.354], [1.267, 5.066, 17.491], [1.262, 2.556, 17.491], [1.331, 7.634, 17.182], [6.389, 5.064, 17.479], [6.387, 2.55, 17.489], [6.322, 7.629, 17.179], [5.089, 6.364, 19.079], [5.034, 3.811, 19.068], [5.085, 1.252, 19.082], [2.566, 6.368, 19.082], [2.62, 3.809, 19.072], [2.564, 1.252, 19.082], [0.007, 6.418, 19.068], [0.006, 3.81, 19.192], [0.008, 1.197, 19.071], [3.825, 5.083, 20.883], [3.825, 2.537, 20.883], [3.825, 7.628, 20.883], [1.28, 5.083, 20.883], [1.28, 2.537, 20.883], [1.28, 7.628, 20.883], [6.37, 5.083, 20.883], [6.37, 2.537, 20.883], [6.37, 7.628, 20.883], [5.098, 6.355, 22.664], [5.098, 3.81, 22.664], [5.098, 1.265, 22.664], [2.553, 6.355, 22.664], [2.553, 3.81, 22.664], [2.553, 1.265, 22.664], [0.007, 6.355, 22.664], [0.007, 3.81, 22.664], [0.007, 1.265, 22.664]]}, "structure_relaxed_by_DFT": {"cell_angstrom": [[7.636, 0.0, 0.0], [0.0, 7.636, 0.0], [0.0, 0.0, 28.164]], "elements": ["Sr", "Sr", "Sr", "Sr", "O", "O", "O", "O", "V", "V", "V", "V", "O", "O", "O", "O", "O", "O", "O", "O", "Sr", "Sr", "Sr", "Sr", "O", "O", "O", "O", "V", "V", "V", "V", "O", "O", "O", "O", "O", "O", "O", "O", "Sr", "Sr", "Sr", "Sr", "O", "O", "O", "O", "V", "V", "V", "V", "O", "O", "O", "O", "O", "O", "O", "O", "Cu", "Cu", "Cu", "Cu", "Cu", "Cu", "Cu", "Cu", "Cu", "Cu", "Cu", "Cu", "Cu", "Cu", "Cu", "Cu", "Cu", "Cu", "Cu", "Cu", "Cu", "Cu", "Cu", "Cu", "Cu", "Cu", "Cu", "Cu", "Cu", "Cu", "Cu", "Cu", "Cu", "Cu", "Cu", "Cu"], "positions_angstrom": [[0.0, 0.0, 5.658], [0.0, 3.818, 5.658], [3.818, 0.0, 5.658], [3.818, 3.818, 5.658], [1.909, 1.909, 5.5], [1.909, 5.727, 5.5], [5.727, 1.909, 5.5], [5.727, 5.727, 5.5], [1.909, 1.909, 7.398], [1.909, 5.727, 7.398], [5.727, 1.909, 7.398], [5.727, 5.727, 7.398], [0.0, 1.909, 7.411], [0.0, 5.727, 7.411], [3.818, 1.909, 7.411], [3.818, 5.727, 7.411], [1.909, 0.0, 7.411], [1.909, 3.818, 7.411], [5.727, 0.0, 7.411], [5.727, 3.818, 7.411], [0.0, 0.0, 9.326], [0.0, 3.818, 9.326], [3.818, 0.0, 9.326], [3.818, 3.818, 9.326], [1.909, 1.909, 9.326], [1.909, 5.727, 9.326], [5.727, 1.909, 9.326], [5.727, 5.727, 9.326], [1.915, 1.902, 11.231], [1.915, 5.733, 11.23], [5.719, 1.902, 11.23], [5.72, 5.733, 11.23], [-0.001, 1.906, 11.262], [-0.0, 5.729, 11.262], [3.817, 1.906, 11.228], [3.817, 5.728, 11.227], [1.91, -0.0, 11.228], [1.911, 3.817, 11.262], [5.724, -0.0, 11.227], [5.723, 3.817, 11.262], [-0.002, -0.0, 13.172], [-0.002, 3.818, 13.145], [3.816, -0.0, 13.202], [3.816, 3.818, 13.172], [1.953, 1.863, 13.156], [1.955, 5.771, 13.155], [5.681, 1.862, 13.155], [5.682, 5.771, 13.155], [1.879, 1.938, 14.997], [1.872, 5.697, 14.996], [5.755, 1.94, 14.996], [5.749, 5.699, 14.996], [-0.002, 1.933, 14.994], [-0.001, 5.703, 14.992], [3.816, 1.943, 15.185], [3.818, 5.693, 15.185], [1.873, -0.001, 15.185], [1.883, 3.818, 14.993], [5.759, -0.001, 15.186], [5.748, 3.817, 14.992], [3.823, 5.142, 17.139], [3.824, 2.48, 17.14], [3.824, 7.628, 17.286], [1.266, 5.065, 17.43], [1.264, 2.554, 17.432], [1.336, 7.629, 17.14], [6.389, 5.065, 17.422], [6.388, 2.552, 17.428], [6.31, 7.629, 17.139], [5.089, 6.364, 19.011], [5.039, 3.811, 19.007], [5.088, 1.255, 19.012], [2.562, 6.365, 19.013], [2.614, 3.81, 19.01], [2.562, 1.255, 19.014], [0.006, 6.414, 19.007], [0.006, 3.811, 19.116], [0.007, 1.204, 19.01], [3.826, 5.083, 20.796], [3.826, 2.537, 20.796], [3.826, 7.628, 20.796], [1.28, 5.083, 20.796], [1.28, 2.537, 20.796], [1.28, 7.628, 20.796], [6.371, 5.083, 20.796], [6.371, 2.537, 20.796], [6.371, 7.628, 20.796], [5.098, 6.355, 22.577], [5.098, 3.81, 22.577], [5.098, 1.265, 22.577], [2.553, 6.355, 22.577], [2.553, 3.81, 22.577], [2.553, 1.265, 22.577], [0.008, 6.355, 22.577], [0.008, 3.81, 22.577], [0.008, 1.265, 22.577]]}, "notes_on_the_results": {"known_limit": "There is no Hubbard U, and no spin unless the metal is a magnet, so the oxide's metal ions at the cut face may be poorly described. "}, "run_times": ["search of a film's placings with PET-MAD (96 atoms): 85 s on 16 vCPUs (AMD EPYC).", "r²SCAN+rVV10 relaxation of a slab, 5 runs (36 to 96 atoms): 33 to 175 s each on 16 vCPUs (AMD EPYC, Intel Xeon)."]}